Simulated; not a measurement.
{"formula": "RbLiTlSe2", "space_group": "C2/m", "property": "plasma frequency and Fermi velocity", "method": {"name": "r²SCAN+rVV10", "program": "The DFT code and BoltzTraP2 26.3.1", "known_error": "In our tests on 28 metals, its plasma frequencies missed the measured ones by 13% in the median and were mostly too high, most of all in the magnets Fe and FeSn, at 1.7 and 2.6 times the measured."}, "notes": ["BoltzTraP2 interpolated the bands from 514 irreducible k-points. The sums over the Fermi surface are at 300 K, without spin–orbit coupling. The plasma frequency is Drude's, unscreened. All electrons are taken to have one mean free path λ, which isn't calculated. Correlations that make electrons heavier are left out."], "caution": "Some of these results are doubtful; see the notes after them.", "structure": {"cell": {"a": 13.413, "b": 5.18, "c": 9.191, "beta": 101.13}, "sites": [["Rb", "4i", 0.1617, 0, 0.1815], ["Li", "4i", 0.1664, 0, 0.558], ["Tl", "4i", 0.4431, 0, 0.2827], ["Se", "4i", 0.1063, 0, 0.8054], ["Se", "4i", 0.3583, 0, 0.5552]], "relaxed_in": "r²SCAN+rVV10", "starting_structure": "a calculated one from the Alexandria database"}, "values": {"plasma_frequency_eV": 2.96, "rms_fermi_velocity_1e5_m_per_s": 10.4, "resistivity_times_mean_free_path_1e-16_ohm_m2": 58.5, "lowest_plasma_frequency_eV": 0.11, "highest_plasma_frequency_eV": 5.11, "resistivity_times_mean_free_path_along_best_axis_1e-16_ohm_m2": 19.5, "resistivity_times_mean_free_path_along_worst_axis_1e-16_ohm_m2": null}, "ground_state": {"method": "r²SCAN+rVV10", "program": "dft", "energy_above_hull_meV_per_atom": 81, "magnetic_order": "none"}, "notes_on_the_results": {"notes": ["The plasma frequency is 5.11 eV along b, 0.17 at 4° from a and 0.11 at 4° from the normal to the ab plane, with a root mean square of 2.96. On their own k-mesh, these sums have 0.097 states per eV and atom at the Fermi level.", "The resistivity times λ is 19.5 × 10⁻¹⁶ Ω m² along b, 16000 at 2° from a and 43000 at 2° from the normal to the ab plane, with a harmonic mean of 58.5. A product of over 999 isn't given as a value, since it is only rough, and the k-mesh's noise can make it far too low.", "A plasma frequency under 0.2 eV may be mostly the k-mesh's noise.", "Its free electrons move almost only along one direction. Such a metal often opens a gap by a Peierls distortion, which needs a larger cell or less symmetry than the relaxation allows."]}, "run_times": {"this_property": ["r²SCAN+rVV10 single point with band energies, 5 runs (10 atoms, 162 k-points): from 16 s (bands at 69 k-points) to 35 s (bands at 514 k-points) on 16 vCPUs (Intel Xeon), summing to 2.0 min.", "BoltzTraP2, band interpolation and Boltzmann transport, 3 runs (10 atoms, 2 bands): from 2 s (69 irreducible k-points) to 4 s (514 irreducible k-points) on 4 vCPUs (AMD EPYC), summing to 9 s.", "Together these used 33 vCPU-minutes."]}}